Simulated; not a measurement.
{"formula": "Nb3Au2", "space_group": "I4/mmm", "property": "phonon spectrum", "method": {"name": "harmonic phonons by finite displacements in r²SCAN", "program": "The DFT code for the forces and phonopy 4.13 for the interpolation, with our own scripts for the force constants and sums", "known_error": "In our tests on crystals that r²SCAN makes metals without moments, the entropy at 298 K was typically 2% from the measured one and at worst 13% too low (13 crystals), the highest optical frequency at Γ, without any longitudinal shift, typically 4% and at worst 14% (14), and the zone's boundary wasn't tested."}, "notes": ["The force constants are from frozen waves at 4 distinct wavevectors, on a superlattice that is at least 6 Å across.", "The electrons are smeared by 0.15 eV, which weakens any anomaly that comes from the Fermi surface.", "On a superlattice under 10 Å across the displacements may be off by 5% or more, since it has few of the long waves on which they rest.", "The sums over the modes are given whether or not the crystal survives to each temperature, and leave out anharmonicity, thermal expansion and the electrons' part.", "The k-points can move a metal's low modes far: in our tests a denser mesh raised one by half in one metal, and made a large imaginary one real in another.", "An instability that the Fermi surface causes between the calculated wavevectors could be missed, as could a weak one to a uniform strain.", "The Debye temperature is that of a Debye spectrum with the same mean frequency, and can lie far from the usual one, which rests on the sound waves.", "The dispersion's lines are in the reciprocal axes of the conventional cell, and run from Γ up to the wave that doubles the primitive cell. A point with * is interpolated, which is least sure for the lowest branches, and can make a real mode imaginary. On a superlattice under 10 Å across, a low mode with * can be off by half or more, as one was in our test of HfVGe.", "Wavevectors q are in the reciprocal axes of the conventional cell.", "The values leave out spin–orbit coupling."], "structure": {"cell": {"a": 3.403, "c": 15.275}, "sites": [["Nb", "2a", 0, 0, 0], ["Nb", "4e", 0, 0, 0.3999], ["Au", "4e", 0, 0, 0.1995]], "relaxed_in": "r²SCAN", "starting_structure": "a measured one from the Crystallography Open Database"}, "values": {"has_imaginary_modes": false, "highest_frequency_cm-1": 248, "optical_frequencies_at_gamma_cm-1": [93, 93, 109, 109, 125, 144, 144, 151, 197, 197, 206, 248], "frequencies_at_zone_boundary_cm-1": {"q = (0, 0, 1)": [36, 36, 67, 67, 89, 92, 119, 119, 142, 142, 154, 197, 197, 204, 243], "q = (1/2, 1/2, 0)": [53, 56, 101, 106, 108, 109, 167, 176, 177, 180, 180, 184, 206, 218, 219], "q = (1/2, 0, 1/2)": [72, 75, 91, 91, 110, 113, 129, 155, 164, 166, 176, 182, 211, 218, 225]}, "dispersion_cm-1": {"(ζ, 0, 0)": {"ζ = 0": [0, 0, 0, 93, 93, 109, 109, 125, 144, 144, 151, 197, 197, 206, 248], "ζ = 1/4*": [48, 61, 74, 92, 101, 113, 116, 148, 155, 161, 169, 184, 193, 219, 230], "ζ = 1/2*": [71, 77, 91, 91, 106, 117, 128, 154, 164, 167, 176, 182, 211, 218, 225], "ζ = 3/4*": [58, 68, 73, 88, 104, 115, 116, 137, 153, 161, 171, 186, 193, 217, 227], "ζ = 1": [36, 36, 67, 67, 89, 92, 119, 119, 142, 142, 154, 197, 197, 204, 243]}, "(ζ, ζ, 0)": {"ζ = 0": [0, 0, 0, 93, 93, 109, 109, 125, 144, 144, 151, 197, 197, 206, 248], "ζ = 1/8*": [35, 40, 68, 94, 98, 105, 122, 136, 142, 156, 161, 190, 201, 208, 238], "ζ = 1/4*": [55, 70, 84, 90, 105, 120, 145, 150, 164, 175, 176, 178, 206, 208, 221], "ζ = 3/8*": [56, 67, 91, 96, 106, 123, 167, 168, 171, 179, 181, 183, 211, 211, 215], "ζ = 1/2": [53, 56, 101, 106, 108, 109, 167, 176, 177, 180, 180, 184, 206, 218, 219]}, "(0, 0, ζ)": {"ζ = 0": [0, 0, 0, 93, 93, 109, 109, 125, 144, 144, 151, 197, 197, 206, 248], "ζ = 1/4*": [11, 11, 26, 89, 89, 111, 111, 123, 144, 144, 151, 197, 197, 206, 247], "ζ = 1/2*": [22, 22, 50, 80, 80, 115, 115, 116, 143, 143, 152, 197, 197, 205, 245], "ζ = 3/4*": [31, 31, 72, 72, 72, 105, 118, 118, 143, 143, 154, 197, 197, 205, 243], "ζ = 1": [36, 36, 67, 67, 89, 92, 119, 119, 142, 142, 154, 197, 197, 204, 243]}}, "density_of_states": {"bin_width_cm-1": 20, "percent_of_modes": [0, 1, 5, 10, 12, 12, 5, 9, 19, 9, 12, 4, 0]}, "mean_frequency_cm-1": 143, "mean_frequency_by_element_cm-1": {"Nb": 172, "Au": 98}, "debye_temperature_of_the_mean_frequency_K": 273, "widest_gap_cm-1": 0, "zero_point_energy_meV_per_atom": 26.5, "vibrational_free_energy_meV_per_atom": {"50 K": 26, "100 K": 21, "200 K": -1, "298 K": -34, "600 K": -179, "1000 K": -431}, "vibrational_entropy_J_per_K_mol_atoms": {"50 K": 4.2, "100 K": 13.4, "200 K": 27.6, "298 K": 36.9, "600 K": 54.0, "1000 K": 66.6}, "isochoric_heat_capacity_J_per_K_mol_atoms": {"50 K": 8.7, "100 K": 17.6, "200 K": 22.7, "298 K": 23.9, "600 K": 24.7, "1000 K": 24.8}, "isochoric_specific_heat_at_298_K_J_per_g_K": 0.177, "mean_on_site_force_constant_N_per_m": {"Nb": 172, "Au": 124}, "rms_displacement_along_one_axis_at_298_K_Å": {"Nb": 0.064, "Au": 0.076}, "rms_displacement_along_one_axis_at_0_K_Å": {"Nb": 0.034, "Au": 0.032}, "rms_displacement_by_axis_at_298_K_Å": {"Nb": {"c": 0.064, "perpendicular to c": 0.064}, "Au": {"c": 0.071, "perpendicular to c": 0.078}}}, "ground_state": {"method": "r²SCAN", "program": "dft", "energy_above_hull_meV_per_atom": 0, "magnetic_order": "none"}, "notes_on_the_results": {"notes": ["The zone's boundary is listed only where a wave doubles the cell. The softest mode there has 78% of its kinetic energy on Au and 22% on Nb, and moves the atoms mostly perpendicular to c. Au moves furthest.", "The spectrum has no gap wider than 6 cm⁻¹."]}, "run_times": {"this_property": ["r²SCAN single point (5 atoms, 1,024 k-points): 16 s on 4 vCPUs (AMD EPYC).", "r²SCAN single point, 19 runs: from 13 s (5 atoms, 1,024 k-points) to 42 s (10 atoms, 512 k-points) on 16 vCPUs, summing to 6.7 min.", "phonopy, phonon spectrum and thermal properties from given force constants (5 atoms): 2 s on 4 vCPUs (AMD EPYC).", "phonopy, phonon density of states from given force constants (5 atoms): 1 s on 4 vCPUs (AMD EPYC).", "phonopy, phonon dispersion from given force constants (5 atoms): 1 s on 4 vCPUs (AMD EPYC).", "Together these used 1.8 vCPU-hours."]}}